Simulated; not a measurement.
{"formula": "CaSi2O5", "space_group": "P-1", "property": "point defect", "of": {"defect": "O vacancy", "site": ["O", "2i", 0.0696, 0.199, 0.387]}, "method": {"name": "HSE06 supercell at one k-point, with the atoms held where r²SCAN left them after a search in PBEsol, and corrected for its size", "program": "VASP 6.6.1, with our DFT code for the band gap and the permittivities, and pydefect 0.10.1 for the correction", "known_error": "Seven anion vacancies' levels were 0.5 eV from measured ones on average."}, "notes": ["The remaining notes are on the crystal's structure and ground state.", "The measured crystal that matches it was made under high pressure, and may be only metastable at normal pressure.", "The gap in r²SCAN is typically 20 to 30% too narrow, by our tests."], "caution": "Some of these results are doubtful; see the notes after them.", "structure": {"cell": {"a": 6.52, "b": 7.243, "c": 7.55, "alpha": 69.52, "beta": 81.62, "gamma": 84.79}, "sites": [["Ca", "2i", 0.113, 0.5291, 0.2134], ["Ca", "2i", 0.318, 0.9587, 0.3202], ["Si", "1a", 0, 0, 0], ["Si", "1h", 0.5, 0.5, 0.5], ["Si", "2i", 0.1581, 0.1841, 0.5785], ["Si", "2i", 0.3, 0.7468, 0.778], ["Si", "2i", 0.3739, 0.3015, 0.93], ["O", "2i", 0.025, 0.8477, 0.2417], ["O", "2i", 0.0696, 0.199, 0.387], ["O", "2i", 0.1204, 0.8054, 0.9339], ["O", "2i", 0.2167, 0.496, 0.9002], ["O", "2i", 0.2496, 0.3998, 0.5386], ["O", "2i", 0.2537, 0.1002, 0.9853], ["O", "2i", 0.3263, 0.9985, 0.6338], ["O", "2i", 0.3846, 0.6893, 0.5809], ["O", "2i", 0.4499, 0.6573, 0.2554], ["O", "2i", 0.4779, 0.2761, 0.1231]], "relaxed_in": "r²SCAN", "starting_structure": "a measured one from the Crystallography Open Database"}, "values": {"host_band_gap_eV": 6.94, "stable_charges": [2, 0, -1, -2], "transition_levels": [{"charges": "+2/0", "above_valence_band_eV": 3.61, "below_conduction_band_eV": 3.33}, {"charges": "0/-1", "above_valence_band_eV": 6.44, "below_conduction_band_eV": 0.49}, {"charges": "-1/-2", "above_valence_band_eV": 6.58, "below_conduction_band_eV": 0.35}]}, "ground_state": {"method": "r²SCAN", "program": "our DFT code", "energy_above_hull_meV_per_atom": 62, "magnetic_order": "none"}, "notes_on_the_results": {"notes": ["Charges from +2 to −2 were calculated, in a supercell of 128 atoms whose images lie 10.4 Å apart. There, at one mean-value k-point, away from Γ, VASP relaxed twelve defect structures with PBEsol, and then, with r²SCAN, the best at each charge that the defect held. A relaxation stops, often at its first step in the second functional, once it is predicted to gain under 4 meV more in the first or 8 meV in the second, and that gain is counted. One that runs out of steps may have up to 50 meV left. The size correction (after Kumagai and Oba) uses a static permittivity of 8.5 to 10.2 by axis. Of three sites it is on the one that is lowest at a charge of +2, by 0.18 and 0.55 eV in PBEsol. Its other charges were started only there, and on another site its levels may differ. Of the ten sites that O has, only three were calculated.", "VASP then ran HSE06 on five of the defect's structures and on the perfect cell, with the atoms held. Those are the states that were stable in r²SCAN or might become so, and the hybrid hasn't tested any other charge. The valence-band top is the perfect cell's highest level, moved by r²SCAN's step from its k-point to the true top, and the gap of 6.9 eV is HSE06's by our DFT code.", "As the Fermi level rises through the gap, the defect's charge goes from +2 to 0, then −1, then −2. (+2/0) lies 3.61 eV above the valence-band top and 3.33 eV below the conduction-band bottom. It takes more than one electron at once (negative U), and there the charge +1 lies 0.64 eV higher. (0/−1) lies 6.44 eV above the valence-band top and 0.49 eV below the conduction-band bottom. (−1/−2) lies 6.58 eV above the valence-band top and 0.35 eV below the conduction-band bottom.", "Counting from the valence-band top, the study from r²SCAN's energies, in the same gap, has (+2/0) at 3.54 eV; (0/−1) at 6.36 eV; (−1/−2) at 6.64 eV.", "At a charge of +2, its nearest Si (at first 1.60 Å away) moves about 0.9 Å outwards. At a charge of 0, its nearest Si (at first 1.60 Å away) moves about 0.15 Å inwards. At a charge of −1, with one unpaired electron and 34% of the atoms' spin on one Si, its nearest Si (at first 1.60 Å away) moves about 0.15 Å inwards. At a charge of −2, its nearest Si (at first 1.60 Å away) moves about 0.15 Å inwards.", "The charge −1 is stable by only 0.07 eV, which is within this method's error, so it may not be stable at all. In the study in r²SCAN, the last electron at a charge of −1 and −2 is bound hardly more deeply, if at all, than one that traps itself in the perfect crystal, which gains 0.50 eV with its self-interaction avoided. So it may belong or pass to the host, and those charges may not be stable. HSE06 often makes so wide a gap too narrow, by a few tenths of an eV or, in the widest, by over 2 eV, so levels may lie further from one edge or both than is given, and one just inside the true gap may be missed.", "Another form of this crystal is 1 meV per atom lower, so this one may be unstable to a distortion that this supercell can't hold."]}, "run_times": {"this_property": ["Our DFT code, r²SCAN single point (32 atoms, 36 k-points): 7 s on 16 vCPUs (AMD EPYC).", "Our DFT code, HSE06 single point with band energies (32 atoms, 18 k-points, bands at 2 k-points): 1.8 min on 16 vCPUs (AMD EPYC).", "Our DFT code, r²SCAN single point with band energies (32 atoms, 60 k-points, bands at 4 k-points): 11 s on 16 vCPUs (AMD EPYC).", "Our DFT code, r²SCAN DFPT Γ-point phonons, permittivity and Born charges with their ground state (32 atoms, 36 k-points, further k-points of its own for the field's response): 86 s on 16 vCPUs (AMD EPYC).", "pydefect, finite-size charge corrections, 18 runs: 2 to 3 s each on 4 vCPUs (AMD EPYC), summing to 42 s.", "Its runs, timed or not, include those on the perfect crystal, and the semilocal search for the defect's structures."]}}